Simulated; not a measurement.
{"formula": "K2SO4", "space_group": "Pnma", "property": "relaxed structure and ground state", "method": {"name": "PBE0", "program": "dft", "in_general": "The crystal is relaxed with density functional theory in a plane-wave PAW code, using PBE0, a hybrid functional with a quarter of exact exchange, with spin. DFT starts from a learned potential's guess (PET-MAD or PET-OMat) where that lies near the starting structure, and from the starting structure too where the guess goes far. A few collinear magnetic orders are tried wherever a moment survives, and the relaxation keeps the starting symmetry unless such an order lowers it. All this is at 0 K, for perfectly ordered crystals, without zero-point energy, spin–orbit coupling, a Hubbard U or long-range dispersion forces. Here r²SCAN relaxes each crystal first and searches its magnetic orders. PBE0 then relaxes it again on a coarser k-mesh, and its energy is corrected to the usual mesh by the change that r²SCAN shows between the two. In HSE06, where we tested it, that leaves an error of about 2 meV per atom in an insulator, and up to 20 in a metal. Where both functionals give a crystal no moments and a gap of over 0.15 eV, and r²SCAN shows that the coarser mesh displaces its structure, that is corrected in the same way."}, "structure": {"cell": {"a": 7.519, "b": 5.821, "c": 10.165}, "sites": [["K", "4c", 0.0059, 0.25, 0.2029], ["K", "4c", 0.3263, 0.25, 0.9148], ["S", "4c", 0.2699, 0.25, 0.581], ["O", "4c", 0.1985, 0.25, 0.445], ["O", "4c", 0.4653, 0.25, 0.5789], ["O", "8d", 0.2046, 0.0426, 0.6499]], "relaxed_in": "PBE0", "starting_structure": "a measured one from the Crystallography Open Database", "before_relaxation": {"space_group": "Pnma", "cell": {"a": 7.478, "b": 5.77, "c": 10.071}, "sites": [["K", "4c", 0.0109, 0.25, 0.2045], ["K", "4c", 0.326, 0.25, 0.9106], ["S", "4c", 0.267, 0.25, 0.5801], ["O", "4c", 0.2024, 0.25, 0.4415], ["O", "4c", 0.4632, 0.25, 0.5838], ["O", "8d", 0.1983, 0.0412, 0.6478]]}}, "values": {"volume_Å3_per_atom": 15.89, "density_g_per_cm3": 2.6, "formation_energy_eV_per_atom": -1.952, "band_gap_eV": 7.92, "least_direct_gap_eV": 7.92, "magnetic_order": "none"}, "measured": ["Measured at 296 K: a = 7.478 Å, b = 5.770 Å and c = 10.071 Å (Ojima et al., Acta Crystallographica B, 1995; COD 2101318). The relaxed volume is 2.4% larger. In the measured cell, the relaxed fractional coordinates put every atom within 0.06 Å of its measured place."], "notes_on_the_results": {"notes": ["Relaxed K₂SO₄: space group Pnma, 28 atoms in the primitive cell, 15.89 Å³ per atom, 2.60 g/cm³", "Neighbours: K1 has 9 O at 2.76 to 3.18 Å. K2 has 10 O at 2.72 to 3.16 Å [1 more O at 3.57 Å]. S has 4 O (1 at 1.47 and 3 at 1.48 Å). O1 has 1 S at 1.48 Å and 5 K at 2.76 to 3.14 Å. O2 has 1 S at 1.47 Å and 4 K (1 at 2.72, 1 at 2.88 and 2 at 3.18 Å). O3 has 1 S at 1.48 Å and 5 K at 2.76 to 3.16 Å. The shortest K–S distance is 3.34 Å and K–K 3.79 Å.", "Formation energy: −1.952 eV per atom, from bcc K (space group Im-3m), orthorhombic S₈ (space group Fddd) and O₂ molecules.", "Magnetism: no moments.", "r²SCAN had relaxed the crystal to 15.35 Å³ per atom.", "Band gap (PBE0): 7.92 eV, direct, at Γ. On this structure r²SCAN's gap is 6.09 eV, and direct."]}, "run_times": {"this_calculation": ["r²SCAN single point, 2 runs (28 atoms): 18 s (8 k-points) and 1.9 min (24 k-points, spin-polarised) on 4 vCPUs (Intel Xeon).", "r²SCAN single point, 2 runs (28 atoms, 90 k-points): 8 to 9 s each on 16 vCPUs.", "r²SCAN relaxation (28 atoms, 24 k-points, 6 steps): 17 s on 16 vCPUs (AMD EPYC).", "PBE0 relaxation (28 atoms, 8 k-points, 8 steps): 4.5 min on 16 vCPUs (AMD EPYC).", "r²SCAN single point with band energies (28 atoms, 24 k-points, bands at 57 k-points): 12 s on 16 vCPUs (AMD EPYC).", "r²SCAN single point with band energies (28 atoms, 24 k-points, bands at 4 k-points): 26 s on 4 vCPUs (Intel Xeon).", "PBE0 single point (28 atoms, 18 k-points): 81 s on 16 vCPUs (Intel Xeon).", "Together these used 2.0 vCPU-hours."]}}